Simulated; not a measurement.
{"formula": "Na2Au2ThTe4", "space_group": "C2/m", "property": "refractive index and optical absorption", "method": {"name": "r²SCAN+rVV10 by independent particles, moved to HSE06's gap, without excitons, local fields, phonons or spin–orbit coupling", "program": "dft", "known_error": "In our tests on 54 crystals with direct gaps over 1.2 eV, it missed the refractive index measured below the gap by 3% on average, while Abbe numbers were about a quarter too high, and absorption near the edge was often only half the measured."}, "notes": ["If p, d or f levels of Au and Te form a band edge, spin–orbit coupling mixes them, which can brighten a weak or forbidden transition, though not one that parity forbids, and can shrink the spread between polarisations.", "The remaining notes are on the crystal's structure and ground state.", "Without spin–orbit coupling, a narrow gap in r²SCAN+rVV10 of a compound of Sb, Te, Hg or Tl can be too wide as well as too narrow."], "caution": "Some of these results are doubtful; see the notes after them.", "values": {"refractive_index_at_long_wavelengths": 3.16, "electronic_permittivity": 10.0, "refractive_index_at_589_nm": 3.67, "refractive_index_at_589_nm_by_polarisation": {"along b": 3.59, "at 28° from a": 3.66, "at 51° from c": 3.78}, "birefringence_at_long_wavelengths": 0.23, "birefringence_at_589_nm": 0.182, "abbe_number": null, "onset_of_direct_absorption_at_1_per_μm_eV": 1.07, "onset_above_band_gap_eV": 0.54, "onset_of_direct_absorption_at_10_per_μm_eV": 1.93, "direct_absorption_at_589_nm_per_μm": 11, "efficiency_of_an_ideal_solar_cell_0.5_μm_thick_by_direct_absorption_percent": 11.0}, "structure": {"cell": {"a": 15.516, "b": 4.397, "c": 8.19, "beta": 112.93}, "sites": [["Na", "4i", 0.1296, 0, 0.5805], ["Au", "4i", 0.3174, 0, 0.9759], ["Th", "2a", 0, 0, 0], ["Te", "4i", 0.2143, 0, 0.245], ["Te", "4i", 0.4863, 0, 0.2627]], "relaxed_in": "r²SCAN+rVV10", "starting_structure": "a calculated one from the Alexandria database"}, "ground_state": {"method": "r²SCAN+rVV10", "program": "dft", "energy_above_hull_meV_per_atom": 58, "magnetic_order": "none"}, "notes_on_the_results": {"notes": ["Every transition is moved up by 0.21 eV, which makes the least direct gap 0.53 eV, as in HSE06. That is also its band gap.", "The transition across r²SCAN+rVV10's least direct gap, at Γ, is weak: its Kane energy 2|p|²/m is 0.03 eV, as a mean over polarisations. The first transition at that point whose mean Kane energy is 1 eV or more lies 0.52 eV higher.", "Direct absorption that is under 1 per μm, but can still matter in a thick piece, begins at the least direct gap of 0.53 eV.", "Some polarisation reaches 1 per μm at 1.03 eV, and at 1.52 eV all of them do, a spread of 0.49 eV. The first polarisation lies along b and the last perpendicular to the ab plane, 90° apart.", "Up to 8 eV, the mean ε₂, smoothed by 0.1 eV, has a peak of 13 at 3.2 eV.", "Light of 589 nm lies above the direct gap, so the index there is the real part of a complex one, which we haven't tested and which can change fast with the wavelength. The mean index rises by 0.2554 from 656 to 486 nm, for an Abbe number of 10.5, which doesn't count, since the crystal absorbs at or near those wavelengths.", "Sunlight (AM1.5G) offers 65.8 mA/cm² above the band gap of 0.53 eV, of which a film 500 nm thick on a mirror, with no reflection at its front, absorbs 46.1. With only the radiative loss of a perfect absorber with that gap, a film's efficiency would be 11.0%.", "Spin–orbit coupling, which is left out, narrows the least direct gap by 0.06 eV, and may move the onsets by as much.", "The onsets share the error of HSE06's gap. In our tests on 27 semiconductors to which it gave under 1 eV, HSE06 missed the measured gap by 0.2 eV on average."]}, "run_times": {"this_property": ["HSE06 single point with band energies (9 atoms, 72 k-points, bands at 2 k-points): 42 s on 16 vCPUs (Intel Xeon).", "r²SCAN+rVV10 single point with independent-particle optics (9 atoms, 144 k-points, 124 bands, k·p interpolation between the k-points): 1.8 min on 4 vCPUs (Intel Xeon).", "r²SCAN+rVV10 single point with independent-particle optics (9 atoms, 144 k-points, 1 k-point for the optics, 25 empty bands): 62 s on 4 vCPUs (Intel Xeon).", "Together these used 23 vCPU-minutes."]}}